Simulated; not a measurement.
{"step": "Si–H + NH₃ → Si–NH₂ + H₂", "site": "a dangling bond on Si, backed by two Ge and one Si", "place": "0.6 Å into the Si₀.₇₅Ge₀.₂₅ from interface 4, the lower (001) face of Si₀.₇₅Ge₀.₂₅ under SiO₂", "stack": "HfO₂/SiO₂ on Si₀.₇₅Ge₀.₂₅(001)", "series": ["a molecule that takes the H off one passivated site (at H116, a dangling bond on Si, backed by two Ge and one Si) in a stack of HfO₂/SiO₂ on Si₀.₇₅Ge₀.₂₅(001), by the molecule", "the step X–H + NH₃ → X–NH₂ + H₂ (X is the site's own atom), at the dangling bonds in a stack of HfO₂/SiO₂ on Si₀.₇₅Ge₀.₂₅(001)"], "model": "The clean cell has 289 atoms and is 10.9 × 10.9 Å in the plane. It repeats 16 Å of Si₀.₇₅Ge₀.₂₅, 6 Å of amorphous SiO₂, 10 Å of amorphous HfO₂ and 6 Å of amorphous SiO₂, with no vacuum. The cell is a periodic stack of 16 Å of Si₀.₇₅Ge₀.₂₅(001), at Si's r²SCAN lattice in the plane, and 10 Å of amorphous HfO₂, of about 9.5 g/cm³, with 6 Å of amorphous SiO₂ between them on each side. The alloy is ordered, and its outermost plane on each face is all Si. The channel's two faces have 24 Si–O and 4 Si–H bonds, and 2 Si–Si between their own atoms. The film has just enough oxygen to close every shell. The learned potentials NEP89 and PET-MAD melted the film and cooled it over about 160 ps, with restraints that kept the faces' chosen bonds, the layers and a small dipole, and kept it from crystallising. It was chosen from several such quenches for a clean gap and a weak field in the channel, in r²SCAN, as HfO₂/SiO₂ on Si(001), whose elements were then changed. r²SCAN made and undid 12 defects in it, to let it settle, and relaxed its atoms and its period. A real interface has many local structures, and this is only one model.", "method": "Plane-wave PAW DFT in our DFT code, with waves that fade out about a cutoff of 510 eV and end at 561, the one k-point (¼, ¼, ¼) and 0.01 eV of Gaussian smearing. A model of springs sketched routes for this step, with its possible partners and the sides from which they meet. PET-MAD and another learned potential followed those, and proposed 5 routes. The meta-GGA r²SCAN took a single point at each one's top, and relaxed the ends of each, with all atoms free in a fixed lattice. It ran a climbing-image nudged elastic band of five inner images on 1 of them. The screened hybrid HSE06 then relaxed that route's ends and band again. The values in the double range-separated hybrid HISS are single points on HSE06's structures. The values in r²SCAN+rVV10 and the GGA RPBE are single points on r²SCAN's structures. The periodic images of each stage's fitted dipole are removed by this study's own model of layered dielectrics. Every functional's start, top and end were solved with a search for lower electronic states. This is one step at one site of one model, and another mechanism can be lower. The energies have no vibrations, tunnelling or temperature.", "known_errors": "Against 10 measured activation energies of H₂'s reaction with dangling bonds and of the H's loss, with zero-point terms, HSE06 was 0.35 eV off on average (16% of their size). That missed our marks, but beat predicting no change between like cases. The others' mean misses were: HISS 0.36 eV (17%), r²SCAN 0.39 eV (18%). At the Si and Ge of a channel, its barriers counted from H₂ in the gas were on average 0.33 eV too low (21%), and its energies to free an H atom 0.48 eV too high (18%). Some of the measured barriers count from H₂ dissolved in the oxide, which could move that first error by 0.1 eV (6%) either way. Those are all in Si, SiGe, SiC or SiO₂, and no other material's, passivant's or step's energy was checked. In 162 cases drawn at random, a wider search from another seed found a top over 0.1 eV lower in r²SCAN for 11, by up to 1.05 eV (65% of its barrier). In 124 cases, VASP's r²SCAN barrier on the same structures differed by 0.01 eV on average (0.9%).", "notes": ["In HSE06 and r²SCAN the step between the relaxed ends differs from its name, as Si131–N291 also forms and Si6–N291 is bonded at both ends.", "In HSE06 and r²SCAN the program warned that an end may lie above its minimum, which would make the barrier from it too low.", "In HSE06 the path from the start has to climb at least 1.50 eV out of a well past the top, which is more than its barrier. So no rate is given that way.", "In HSE06 the path passes a well of at least 1.50 eV, so it is more than one step, and only one of its tops was climbed.", "In HSE06 the path dips at least 1.01 eV under its end on that side of the top, so the barrier from that dip is higher.", "In r²SCAN the path from the start has to climb at least 1.35 eV out of a well past the top, which is more than its barrier. So no rate is given that way.", "In r²SCAN the path passes a well of at least 1.35 eV, so it is more than one step, and only one of its tops was climbed.", "In r²SCAN the path dips at least 0.89 eV under its end on that side of the top, so the barrier from that dip is higher."], "conventions": "The reaction energy is the end's less the start's. Each is this route's own local minimum, with the reactants or the products side by side, and their lowest form can lie well under it. Atoms keep their numbers in the clean stack, but for added ones and the site's own H, which follow those, and z runs across the layers. Each near atom is given in one periodic image, so a bond may cross the cell's edge. An IAO charge is an atom's charge in our DFT code's intrinsic atomic orbitals.", "bonds_in_HSE06": {"broken": ["Si6–H290", "N291–H294"], "formed": ["Si131–N291", "H290–H294"]}, "barrier_eV": {"HSE06": 1.17, "HISS": 1.35, "r²SCAN": 1.08, "r²SCAN+rVV10": 1.06, "RPBE": 0.85}, "reverse_barrier_eV": {"HSE06": 1.01, "HISS": 1.22, "r²SCAN": 0.94, "r²SCAN+rVV10": 0.91, "RPBE": 0.65}, "reaction_energy_eV": {"HSE06": 0.16, "HISS": 0.14, "r²SCAN": 0.14, "r²SCAN+rVV10": 0.15, "RPBE": 0.2}, "eV over the neutral passivated site alone and NH₃ in the gas": {"start": {"HSE06": 0.78, "HISS": 0.79, "r²SCAN": 0.55, "r²SCAN+rVV10": 0.27, "RPBE": 1.29}, "top": {"HSE06": 1.95, "HISS": 2.14, "r²SCAN": 1.63, "r²SCAN+rVV10": 1.32, "RPBE": 2.14}, "end": {"HSE06": 0.94, "HISS": 0.92, "r²SCAN": 0.69, "r²SCAN+rVV10": 0.41, "RPBE": 1.48}}, "agreement_of_the_functionals": {"spread_of_the_barrier": "0.50 eV, or 43% of HSE06's barrier", "all_give_the_reaction_energy_one_sign": true}, "paths": {"HSE06": {"distance_along_it_angstrom": [0.0, 2.74, 5.48, 7.84, 10.3, 12.52, 14.7], "uncorrected_energy_eV": [0.0, 1.16, -0.38, -0.83, -0.06, 0.67, 0.18], "lengths_angstrom": {"Si6–H290": [1.48, 1.79, 2.93, 3.65, 3.97, 3.84, 3.46], "Si6–N291": [2.09, 1.91, 1.85, 1.75, 1.85, 1.73, 1.81], "Si131–N291": [3.64, 3.37, 3.08, 3.13, 3.12, 3.01, 2.04], "H290–H294": [2.69, 2.23, 1.77, 1.73, 1.82, 0.75, 0.75], "N291–H294": [1.01, 1.02, 1.08, 1.83, 1.05, 1.93, 2.6]}}, "r²SCAN": {"distance_along_it_angstrom": [0.0, 2.72, 5.26, 7.94, 10.4, 12.54, 14.82], "uncorrected_energy_eV": [0.0, 1.08, -0.24, -0.73, 0.04, 0.62, 0.16], "lengths_angstrom": {"Si6–H290": [1.48, 1.78, 2.9, 3.76, 4.0, 3.84, 3.45], "Si6–N291": [2.09, 1.92, 1.86, 1.76, 1.86, 1.74, 1.82], "Si131–N291": [3.62, 3.38, 3.12, 3.13, 3.15, 3.06, 2.05], "H290–H294": [2.67, 2.24, 1.75, 1.77, 1.75, 0.75, 0.74], "N291–H294": [1.02, 1.02, 1.05, 1.81, 1.04, 1.9, 2.59]}}}, "hydrogen's_vibrations_in_r²SCAN": {"moving_atoms_with_all_others_held": ["H290", "H294"], "harmonic_modes_per_cm": {"start": [445, 949, 989, 1209, 2187, 3373], "top": [526, 1069, 1083, 1168, 1193, 3303], "end": [290, 418, 537, 565, 680, 4323]}, "note": "The top's unstable mode needs atoms that are held here, so it isn't among these, and the top's zero-point term keeps a mode too many.", "zero_point_energy_to_add_eV": {"barrier": {"H": -0.05, "D": -0.036}, "reverse_barrier": {"H": 0.095, "D": 0.067}, "reaction_energy": {"H": -0.145, "D": -0.103}}}, "electrons_in_HSE06": {"gap of Si₀.₇₅Ge₀.₂₅, eV": 0.91, "start": {"iao_charges": {"H290": -0.16, "N291": -0.71, "H292": 0.29, "H293": 0.32, "H294": 0.31, "Si6": 0.33}}, "top": {"iao_charges": {"H290": -0.23, "N291": -0.67, "H292": 0.32, "H293": 0.34, "H294": 0.34, "Si6": 0.35}}, "end": {"iao_charges": {"H290": 0.06, "N291": -0.79, "H292": 0.32, "H293": 0.31, "H294": -0.05, "Si6": 0.39}}}, "ends_in_HSE06": {"start": [{"atom": "H290", "bonds_angstrom": {"Si6": 1.479}}, {"atom": "N291", "bonds_angstrom": {"H294": 1.015, "H292": 1.017, "H293": 1.019, "Si6": 2.094}, "bond_angles_degrees": [105.2, 106.1, 106.5, 110.4, 112.0, 116.1]}, {"atom": "H292", "bonds_angstrom": {"N291": 1.017}}, {"atom": "H293", "bonds_angstrom": {"N291": 1.019}}, {"atom": "H294", "bonds_angstrom": {"N291": 1.015}}, {"atom": "Si6", "bonds_angstrom": {"H290": 1.479, "N291": 2.094, "Ge9": 2.367, "Ge16": 2.385, "Si5": 2.462}}], "end": [{"atom": "H290", "bonds_angstrom": {"H294": 0.747}}, {"atom": "N291", "bonds_angstrom": {"H293": 1.014, "H292": 1.017, "Si6": 1.813, "Si131": 2.038}, "bond_angles_degrees": [98.6, 100.6, 103.5, 104.2, 109.2, 136.3]}, {"atom": "H292", "bonds_angstrom": {"N291": 1.017}}, {"atom": "H293", "bonds_angstrom": {"N291": 1.014}}, {"atom": "H294", "bonds_angstrom": {"H290": 0.747}}, {"atom": "Si6", "bonds_angstrom": {"N291": 1.813, "Ge16": 2.377, "Ge9": 2.381, "Si5": 2.398}, "bond_angles_degrees": [100.2, 104.2, 106.8, 110.0, 114.6, 120.1]}]}, "near_atoms_in_HSE06_angstrom": {"start": {"H294": [0.15, -0.06, 0.36], "N291": [-0.74, 0.28, 0.72], "H292": [-0.51, 0.93, 1.47], "H293": [-1.13, 0.84, -0.04], "O113": [1.56, 1.58, -0.15], "H290": [-2.09, -1.49, -0.05], "Si6": [-2.09, -1.17, 1.4], "O276": [-0.8, -1.53, -1.98], "Si203": [1.08, 2.13, -1.6], "O157": [1.04, 0.86, -2.6], "Si243": [0.52, -2.48, -1.6], "O180": [-0.44, 2.61, -1.26], "O194": [2.04, -1.88, -1.7], "Si3": [1.7, 2.36, 1.28], "O213": [-2.67, 0.49, -1.7], "Ge9": [-0.37, -2.08, 2.75], "O109": [2.39, -1.97, 1.09], "Si131": [-2.35, -0.99, -2.28], "O111": [0.42, -3.16, -0.14], "Si1": [1.19, -3.04, 1.33], "Ge16": [-3.04, 0.57, 2.72], "Si2": [3.65, -0.94, 1.23], "Si11": [-0.13, 3.37, 2.5], "O108": [-2.92, 3.31, 1.13], "Si257": [-3.83, 1.65, -1.55], "O161": [-3.59, -1.89, -1.85], "Si24": [-1.5, 1.99, 3.93], "O117": [-4.47, 1.6, -0.07], "Si7": [-4.08, 2.2, 1.4], "Si5": [-3.78, -2.95, 1.55], "O115": [-4.18, -3.56, 0.05], "Si185": [-4.53, -3.16, -1.45]}, "top, those over 0.1 Å from the start": {"H294": [0.0, 0.0, 0.0], "N291": [-0.94, 0.19, 0.34], "H292": [-0.88, 1.01, 0.94], "H293": [-1.49, 0.48, -0.48], "O113": [1.47, 1.55, -0.13], "H290": [-0.81, -2.08, -0.02], "Si6": [-1.73, -1.28, 1.29], "O276": [-0.98, -1.56, -2.14], "O157": [0.93, 0.89, -2.58], "Si243": [0.34, -2.54, -1.38], "O194": [1.85, -1.79, -1.57], "O213": [-2.76, 0.47, -1.79], "Ge9": [-0.1, -2.15, 2.73], "O109": [2.62, -2.12, 1.13], "Si131": [-2.48, -1.01, -2.41], "O111": [0.8, -3.6, -0.14], "Si1": [1.44, -3.24, 1.32], "Ge16": [-2.8, 0.46, 2.69], "Si2": [3.75, -0.96, 1.23], "Si11": [-0.01, 3.37, 2.49], "O108": [-2.79, 3.24, 1.16], "O161": [-3.72, -1.86, -1.85], "Si24": [-1.35, 1.97, 3.91], "Si7": [-3.93, 2.11, 1.44], "Si5": [-3.61, -2.94, 1.37], "Si185": [-4.67, -3.14, -1.49]}, "end, those over 0.1 Å from the start": {"H294": [0.52, -0.78, 0.59], "N291": [-1.96, -0.45, -0.12], "H292": [-1.04, 0.0, -0.15], "H293": [-2.61, 0.33, -0.03], "O113": [1.4, 1.62, -0.16], "H290": [0.86, -0.28, 0.14], "Si6": [-2.18, -1.26, 1.48], "Si203": [0.96, 2.15, -1.63], "O180": [-0.58, 2.59, -1.32], "O213": [-2.85, 0.66, -2.1], "Ge9": [-0.29, -2.06, 2.69], "O109": [2.57, -2.15, 1.1], "Si131": [-2.31, -0.91, -2.07], "O111": [0.49, -3.25, -0.14], "Si1": [1.28, -3.12, 1.3], "Si257": [-3.93, 1.77, -1.65], "O161": [-3.59, -1.85, -1.69], "O117": [-4.35, 1.54, -0.08], "O115": [-4.24, -3.66, 0.05]}}, "run_times": ["r²SCAN relaxation in our DFT code (289 atoms): 197 s on 16 vCPUs (AMD EPYC).", "r²SCAN single point with a search for lower states in our DFT code (289 atoms): 242 s on 32 vCPUs (AMD EPYC).", "sketches of the reaction's routes from a model of springs: 4 s on 2 vCPUs (AMD EPYC).", "searches for saddles and their ends with a learned potential, and not DFT (293 atoms): 122 s on one shared H100.", "r²SCAN single point in our DFT code, 5 runs (293 atoms): 109 to 190 s each on 16 vCPUs (Intel Xeon).", "r²SCAN relaxation of a reaction's end in our DFT code, 8 runs (293 atoms): 263 to 1,062 s each on 16 vCPUs (AMD EPYC, Intel Xeon).", "search of the reaction's routes with the learned potential PET-MAD (293 atoms): 836 s on 16 vCPUs (AMD EPYC).", "r²SCAN relaxation of a reaction's end in our DFT code, 4 runs (293 atoms): 13 to 40 s each on one H100.", "r²SCAN elastic band in our DFT code (293 atoms): 171 s on one H100.", "r²SCAN single point with a search for lower states in our DFT code, 3 runs (293 atoms): 21 to 29 s each on one H100.", "HSE06 relaxation in our DFT code (289 atoms): 642 s on 32 vCPUs (AMD EPYC).", "HSE06 single point with a search for lower states in our DFT code (289 atoms): 87 s on one H200.", "HSE06 relaxation of a reaction's end in our DFT code, 2 runs (293 atoms): 24 to 30 s each on one H100.", "HSE06 elastic band in our DFT code (293 atoms): 330 s on one H100.", "HSE06 single point with a search for lower states in our DFT code, 3 runs (293 atoms): 80 to 90 s each on one H100.", "HISS single point with a search for lower states in our DFT code, 4 runs (289 to 293 atoms): 97 to 105 s each on one H100.", "RPBE single point with a search for lower states in our DFT code, 3 runs (293 atoms): 14 to 22 s each on one H100.", "RPBE single point with a search for lower states in our DFT code (289 atoms): 91 s on 32 vCPUs (AMD EPYC).", "r²SCAN+rVV10 single point with a search for lower states in our DFT code, 3 runs (293 atoms): 17 to 25 s each on one H100.", "r²SCAN+rVV10 single point with a search for lower states in our DFT code (289 atoms): 119 s on 32 vCPUs (AMD EPYC).", "r²SCAN displacements of hydrogen in our DFT code, 3 runs (293 atoms): 1,279 to 2,475 s each on 16 vCPUs (Intel Xeon)."]}